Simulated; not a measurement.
{"formula": "Sr4F9", "space_group": "I4/mmm", "property": "phonon spectrum", "method": {"name": "harmonic phonons by finite displacements in r²SCAN", "program": "Our DFT code for the forces and phonopy 4.13 for the dynamical matrices, with our own scripts for the force constants, their interpolation and the sums", "known_error": "In our tests of r²SCAN, 11 of 136 crystals with a measured structure had an imaginary mode, and in 7 crystals whose lowest mode was at 20i to 73i cm⁻¹, VASP's lay within 9 cm⁻¹ of it. Those tests had phonopy's usual interpolation, and not this one, which hasn't been tested against measurement. It's least sure for the softest sound waves, which it can make too stiff or too soft, above all in layers, chains or molecules."}, "notes": ["The force constants are from frozen waves at 5 distinct wavevectors, on a superlattice that is at least 11 Å across.", "Its magnetic state has less symmetry than its space group, as has any distortion that comes with it, which can split modes, and where it makes two kinds of one named point, the softer is listed.", "The zone's boundary is listed only where a wave doubles the cell.", "A negative frequency is an imaginary one.", "Wavevectors q are in the reciprocal axes of the conventional cell.", "The remaining notes are on the crystal's structure and ground state.", "Where the moments lie on non-metals, the gap in r²SCAN can be far narrower than a hybrid functional's.", "r²SCAN can choose the wrong magnetic order, or give one to a crystal that really has none."], "caution": "Some of these results are doubtful; see the notes after them.", "structure": {"cell": {"a": 5.844, "c": 11.56}, "sites": [["Sr", "4c", 0, 0.5, 0], ["Sr", "4e", 0, 0, 0.2415], ["F", "2a", 0, 0, 0], ["F", "16m", 0.2417, 0.2417, 0.3731]], "relaxed_in": "r²SCAN", "starting_structure": "a calculated one, made by putting other elements into a structure from the Materials Project or the Crystallography Open Database and relaxing it with the learned potential PET-OMat"}, "values": {"has_imaginary_modes": true, "most_imaginary_frequency_cm-1": -174, "most_imaginary_at": "q = (1/2, 1/2, 0)", "highest_frequency_cm-1": 356, "optical_frequencies_at_gamma_cm-1": [-79, -49, 99, 119, 124, 127, 130, 149, 151, 153, 153, 155, 159, 179, 185, 186, 195, 198, 203, 205, 212, 215, 242, 242, 250, 251, 275, 278, 279, 299, 299, 307, 307, 320, 341, 349], "frequencies_at_zone_boundary_cm-1": {"q = (1/2, 1/2, 0)": [-174, 59, 92, 92, 93, 94, 95, 98, 116, 118, 143, 162, 170, 173, 180, 184, 199, 209, 211, 214, 216, 228, 228, 235, 238, 242, 244, 250, 252, 253, 262, 266, 284, 292, 295, 315, 322, 327, 329], "q = (0, 0, 1)": [-127, 43, 66, 76, 89, 111, 115, 118, 120, 125, 125, 134, 134, 136, 164, 167, 169, 176, 187, 202, 203, 205, 215, 220, 221, 234, 247, 260, 267, 268, 276, 289, 294, 306, 311, 326, 333, 342, 346], "q = (1/2, 0, 1/2)": [-98, 35, 80, 86, 86, 98, 105, 112, 116, 135, 138, 143, 143, 164, 170, 180, 184, 186, 190, 190, 200, 203, 213, 234, 235, 242, 248, 256, 262, 272, 277, 277, 287, 300, 302, 306, 322, 334, 353]}, "dispersion_cm-1": {"(ζ, 0, 0)": {"ζ = 0": [-79, -49, 0, 0, 0, 99, 119, 124, 127, 130, 149, 151, 153, 153, 155, 159, 179, 185, 186, 195, 198, 203, 205, 212, 215, 242, 242, 250, 251, 275, 278, 279, 299, 299, 307, 307, 321, 341, 349], "ζ = 1/2*": [-102, 30, 77, 88, 89, 99, 105, 115, 120, 127, 129, 146, 155, 159, 165, 174, 182, 183, 192, 198, 200, 217, 218, 230, 239, 240, 252, 254, 255, 270, 275, 277, 288, 298, 302, 307, 323, 330, 354], "ζ = 1": [-127, 43, 66, 76, 89, 111, 115, 118, 120, 125, 125, 134, 134, 136, 164, 167, 169, 176, 187, 202, 203, 205, 215, 220, 221, 234, 247, 260, 267, 268, 276, 289, 294, 306, 311, 326, 333, 342, 346]}, "(ζ, ζ, 0)": {"ζ = 0": [-79, -49, 0, 0, 0, 99, 119, 124, 127, 130, 149, 151, 153, 153, 155, 159, 179, 185, 186, 195, 198, 203, 205, 212, 215, 242, 242, 250, 251, 275, 278, 279, 299, 299, 307, 307, 321, 341, 349], "ζ = 1/4*": [-60, -38, 47, 61, 93, 96, 100, 106, 109, 127, 143, 149, 151, 165, 168, 170, 184, 185, 193, 201, 202, 211, 224, 224, 242, 243, 244, 252, 257, 262, 277, 279, 280, 297, 305, 307, 307, 340, 351], "ζ = 1/2": [-110, 63, 69, 80, 90, 93, 96, 107, 117, 118, 132, 147, 150, 168, 175, 183, 194, 198, 209, 214, 214, 224, 235, 236, 240, 240, 245, 247, 251, 257, 274, 277, 277, 283, 289, 298, 320, 339, 344]}, "(0, 0, ζ)": {"ζ = 0": [-79, -49, 0, 0, 0, 99, 119, 124, 127, 130, 149, 151, 153, 153, 155, 159, 179, 185, 186, 195, 198, 203, 205, 212, 215, 242, 242, 250, 251, 275, 278, 279, 299, 299, 307, 307, 321, 341, 349], "ζ = 1/2*": [-96, -39, 43, 57, 74, 102, 113, 121, 128, 129, 131, 141, 142, 163, 165, 170, 171, 173, 174, 193, 203, 204, 207, 218, 218, 233, 261, 264, 264, 267, 271, 274, 293, 303, 306, 319, 328, 337, 354], "ζ = 1": [-127, 43, 66, 76, 89, 111, 115, 118, 120, 125, 125, 134, 134, 136, 164, 167, 169, 176, 187, 202, 203, 205, 215, 220, 221, 234, 247, 260, 267, 268, 276, 289, 294, 306, 311, 326, 333, 342, 346]}}, "density_of_states": {"bin_width_cm-1": 20, "percent_of_modes": [0, 1, 2, 3, 6, 8, 5, 6, 8, 8, 8, 6, 8, 9, 7, 5, 4, 3], "percent_imaginary": 3.0}, "mean_frequency_cm-1": null, "zero_point_energy_meV_per_atom": null, "vibrational_entropy_J_per_K_mol_atoms": null, "isochoric_heat_capacity_J_per_K_mol_atoms": null}, "ground_state": {"method": "r²SCAN", "program": "our DFT code", "energy_above_hull_meV_per_atom": 40, "magnetic_order": "ferromagnetic", "kind_of_order_is_decided_in_this_method": false}, "notes_on_the_results": {"notes": ["For the interpolation, each force constant is shared among its pair's periodic images, with weights that fall as the seventh power of their distance, and the shares are then adjusted to meet Born and Huang's conditions of rotational invariance and zero stress. That leaves the modes at the superlattice's own wavevectors as they were calculated.", "With so small a gap the electrons are smeared by 0.15 eV, as a metal's are, which can put some of them across it.", "The band gap in r²SCAN is too small for Born charges, so the LO–TO splitting is left out near Γ, and the top of each band of modes may be too low. So may the highest frequency, and any gap between the bands may be too wide or not be real.", "There are imaginary modes at 5 of the 5 wavevectors that were calculated. The lowest calculated mode is 174i cm⁻¹ at q = (1/2, 1/2, 0). It has 78% of its kinetic energy on F and 22% on Sr. F moves furthest. So the crystal would distort at 0 K, unless zero-point motion prevents it. Heat can make such a structure stable, which harmonic phonons can't show.", "The sums over the modes don't count as values, since they need every mode to be real. With every imaginary mode, which is 3.0% of all, taken as a real one of the same size, the sums over the zone give a mean frequency of 199 cm⁻¹, a zero-point energy of 37.0 meV per atom, and at 298 K an entropy of 29.6 and a heat capacity of 22.9 J/(K·mol of atoms).", "The forces are those of its calculated ferromagnetic order at 0 K.", "The dispersion's lines are in the reciprocal axes of the conventional cell, and run from Γ up to the wave that doubles the primitive cell. A point with * is interpolated, which is least sure for the lowest branches, and can make a real mode imaginary, or an imaginary one real. The moments make some equivalent directions unlike. Each line is only one of those, and its indices don't say which. Without the LO–TO splitting, its longitudinal modes may be too low at ζ = 0, and any interpolated point is less sure.", "The remaining notes are on the crystal's structure and ground state.", "A distortion to a lower symmetry strains the crystal by up to 1.7% and shifts atoms by up to 0.06 Å, which is averaged out in the structure that is given."]}, "run_times": {"this_property": ["Our DFT code, r²SCAN single point, 58 runs (spin-polarised): from 22 s (13 atoms, 256 k-points) to 3.6 min (26 atoms, 128 k-points) on 16 vCPUs, summing to 96 min.", "phonopy, phonon spectrum and thermal properties from given force constants (13 atoms): 2 s on 4 vCPUs (Intel Xeon).", "phonopy, phonon spectrum and thermal properties from given force constants (13 atoms): 3 s on 1 vCPU (Intel Xeon).", "phonopy, phonon density of states from given force constants (13 atoms): 1 s on 1 vCPU (Intel Xeon).", "phonopy, phonon dispersion from given force constants (13 atoms): 1 s on 1 vCPU (Intel Xeon).", "Together these used 26 vCPU-hours."]}}